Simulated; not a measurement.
{"formula": "MgV3(SO4)6", "space_group": "P1", "property": "magnetic ordering temperature, exchange couplings and magnons", "method": {"name": "r²SCAN+U (U = 1 eV on V) fit to collinear orders' energies, with a classical Monte Carlo", "program": "The DFT code and UppASD 6.0.2", "known_error": "On oxides and fluorides with a U it was mostly too low, and came within a quarter of the measured ordering temperature for 7 of 9 in our first test but only 1 of 11 in a second, where it gave 0.1 to 2 times the measured one, and it was far too high for a ferromagnetic iodide."}, "notes": ["The couplings are from the energies of collinear orders, with the relaxed crystal held. 27 runs were made, in cells of up to 68 atoms. The k-meshes have 24 to 48 points.", "The Curie–Weiss temperature is much rougher than an ordering temperature, and can have the wrong sign where couplings compete.", "A coupling's neighbours are the number of such pairs that an atom of its first site has, on average.", "With a U the couplings and magnons may still be too strong. Classical spins order too low, which can hide that in the temperature.", "An element's sites are numbered as they come in the structure.", "The remaining notes are on the crystal's structure and ground state.", "In our tests on oxides, the gap in r²SCAN with a U missed measured ones by 0.5 eV on average, and was about as often too wide as too narrow.", "r²SCAN+U can choose the wrong magnetic order, or give one to a crystal that really has none.", "With a U, an order of the d orbitals can distort a crystal far more than it really does."], "caution": "The crystal's structure or ground state is in some doubt; see the notes after the results.", "structure": {"cell": {"a": 8.205, "b": 8.207, "c": 8.84, "alpha": 62.39, "beta": 62.69, "gamma": 60.21}, "sites": [["Mg", "1a", 0, 0, 0], ["V", "1a", 0.2077, 0.2065, 0.382], ["V", "1a", 0.5083, 0.5068, 0.4736], ["V", "1a", 0.7094, 0.7181, 0.8639], ["S", "1a", 0.1038, 0.405, 0.6763], ["S", "1a", 0.3193, 0.8952, 0.1822], ["S", "1a", 0.3959, 0.8198, 0.6783], ["S", "1a", 0.6062, 0.3141, 0.1867], ["S", "1a", 0.8164, 0.1115, 0.6768], ["S", "1a", 0.8979, 0.604, 0.1798], ["O", "1a", 0.0102, 0.0773, 0.5381], ["O", "1a", 0.0259, 0.395, 0.2284], ["O", "1a", 0.0756, 0.2475, 0.8408], ["O", "1a", 0.0774, 0.3875, 0.5309], ["O", "1a", 0.1253, 0.979, 0.1642], ["O", "1a", 0.2409, 0.8328, 0.8453], ["O", "1a", 0.3113, 0.3952, 0.623], ["O", "1a", 0.347, 0.6926, 0.3145], ["O", "1a", 0.3502, 0.0164, 0.2409], ["O", "1a", 0.3773, 0.0168, 0.5429], ["O", "1a", 0.3854, 0.6916, 0.6094], ["O", "1a", 0.3973, 0.3464, 0.2326], ["O", "1a", 0.4718, 0.8777, 0.0091], ["O", "1a", 0.5922, 0.7342, 0.7015], ["O", "1a", 0.6346, 0.3285, 0.3368], ["O", "1a", 0.6522, 0.4708, 0.0229], ["O", "1a", 0.6852, 0.3223, 0.6179], ["O", "1a", 0.6982, 0.6303, 0.3171], ["O", "1a", 0.7294, 0.9826, 0.6941], ["O", "1a", 0.735, 0.1212, 0.1676], ["O", "1a", 0.8345, 0.0783, 0.845], ["O", "1a", 0.8749, 0.6556, 0.0053], ["O", "1a", 0.9708, 0.6013, 0.6955], ["O", "1a", 0.9728, 0.7336, 0.1733]], "relaxed_in": "r²SCAN+U (U = 1 eV on V)", "starting_structure": "a guess, made by putting other elements into another crystal's structure, and relaxing or resizing it with learned potentials"}, "values": {"curie_temperature_K": 31, "mean_field_temperature_K": 55, "curie_weiss_temperature_K": 40, "model_keeps_the_order": true, "magnon_bandwidth_meV": 46, "spin_wave_stiffness_meV_Å2": 53, "exchange_stiffness_pJ_per_m": 0.24, "mean_spins_with_what_they_induce_μB": {"V1": 2.0, "V2": 1.0, "V3": 2.0}, "chief_couplings": [{"pair": "V2–V3", "distance_Å": 4.56, "neighbours": 1, "J_meV": 7.7}, {"pair": "V2–V3", "distance_Å": 5.52, "neighbours": 1, "J_meV": 0.93}, {"pair": "V2–V3", "distance_Å": 5.6, "neighbours": 1, "J_meV": 1.02}, {"pair": "V2–V3", "distance_Å": 5.6, "neighbours": 1, "J_meV": 0.19}, {"pair": "V1–V2", "distance_Å": 4.75, "neighbours": 1, "J_meV": 3.06}, {"pair": "V1–V2", "distance_Å": 4.81, "neighbours": 1, "J_meV": 4.09}, {"pair": "V1–V2", "distance_Å": 4.81, "neighbours": 1, "J_meV": 1.58}, {"pair": "V1–V3", "distance_Å": 5.92, "neighbours": 1, "J_meV": 0.25}, {"pair": "V1–V3", "distance_Å": 5.95, "neighbours": 1, "J_meV": 0.59}, {"pair": "V1–V3", "distance_Å": 6.0, "neighbours": 1, "J_meV": 0.36}, {"pair": "V1–V3", "distance_Å": 6.11, "neighbours": 1, "J_meV": 0.18}, {"pair": "V1–V3", "distance_Å": 6.13, "neighbours": 1, "J_meV": 0.65}, {"pair": "V1–V3", "distance_Å": 6.13, "neighbours": 1, "J_meV": 0.34}, {"pair": "V2–V2", "distance_Å": 8.21, "neighbours": 2, "J_meV": -0.08}]}, "ground_state": {"method": "r²SCAN+U", "program": "dft", "energy_above_hull_meV_per_atom": 0, "magnetic_order": "ferromagnetic"}, "notes_on_the_results": {"notes": ["They are fitted to E = −Σ J e·e over pairs of unit vectors, so a positive J favours parallel spins. There are 16 couplings, out to 8.2 Å, which take in those of longer bonds. Of the couplings, 2 are too small to tell from none, and taken as none. The fit has no separate term for 4 bonds within that reach, the shortest at 8.21 Å, so their couplings are either missing or taken in by others. The fit misses the energies by 0.02 meV per spin, where those energies span 12 meV per spin.", "All of one atom's couplings add up to: V1 +11.1, V2 +18.4, V3 +12.2 meV.", "In the model this order is stable against every small turn, so no spiral, canting or other order lies lower.", "The magnons are from linear spin-wave theory without anisotropy. Their stiffness is the geometric mean of three principal values that run from 39 to 72 meV Å².", "With the same couplings, quantum spins that all had one S would have mean-field and Curie–Weiss temperatures (S + 1)/S times as large as these classical ones. But the model's moments differ in size, and if the real spins do too, no such factor holds.", "The remaining notes are on the crystal's structure and ground state.", "The crystal's relaxation began in space group R3 with 34 atoms in the primitive cell, and didn't keep that symmetry."]}, "run_times": {"this_property": ["r²SCAN+U single point, 27 runs (spin-polarised): from 35 s (34 atoms, 48 k-points) to 94 s (68 atoms, 24 k-points) on 16 vCPUs (AMD EPYC), summing to 27 min.", "UppASD, classical Heisenberg Monte Carlo temperature scan with the model's ground state and spin waves (3 spins and 14 couplings per cell, supercells of some thousands of spins): 43 s on 16 vCPUs (AMD EPYC).", "Together these used 7.3 vCPU-hours."]}}